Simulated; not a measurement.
{"formula": "Mg2NiCu4Zn", "space_group": "P4/mmm", "property": "optical response and colour of a metal", "method": {"name": "r²SCAN", "program": "dft", "known_error": "In our tests on 21 metals, its reflectance near 633 nm missed the measured one by 4 percentage points in the median, but by 19 to 28 in copper, TiN and AuAl₂, and in an earlier test by 38 in VN."}, "notes": ["The spectrum is that of independent particles, without local fields or spin–orbit coupling. The free electrons' damping isn't calculated, but taken as 0.1 eV. The transitions between bands are smeared by 0.1 eV, and their lifetimes, which would smooth peaks and dips, are left out.", "A reflectance is a flat surface's at normal incidence, and the colour is that of its mirror reflection in daylight. They and ε are means over polarisations. The film is free-standing and has that mean ε, and the sunlight is AM1.5G. The sphere is far smaller than the wavelength, and a value for a range is a mean over photon energy.", "r²SCAN puts the filled d bands of Cu too high, so any transitions from them begin too low, in a true metal by some tenths of an eV.", "The lowest plasmon is taken as the first energy at which ε₁ rises through zero with an ε₂ under 2, or under 5 if that zero is sharp. The strongest peak of energy loss can lie far higher. Over 8 eV ε₁ often grazes zero, so the plasmon can be many eV wide, and another zero could have counted. Its energy hasn't been tested against measurement."], "caution": "The crystal's structure or ground state is in some doubt; see the notes after the results.", "values": {"unscreened_plasma_energy_of_free_electrons_eV": 6.8, "polarisation_of_plasmon_and_onset": "none, as they are those of the mean ε", "lowest_plasmon_eV": 11.38, "interband_onset_eV": null, "reflectance_percent": {"450 nm": 55, "550 nm": 71, "633 nm": 76, "650 nm": 76}, "permittivity_at_633_nm": {"ε1": -16, "ε2": 14}, "interband_ε2": {"0.5 eV": 101, "0.75 eV": 38, "1 eV": 21, "1.25 eV": 17, "1.5 eV": 22, "2 eV": 12, "3 eV": 9.1, "5 eV": 5.4}, "plasmonic_quality_−ε1/ε2_at_633_nm": 1.2, "colour_CIELAB": {"L*": 87, "a*": -1, "b*": 13, "C*": 13}, "sunlight_absorbed_by_an_opaque_piece_percent": 25, "daylight_through_a_10_nm_film_percent": 33, "width_of_hyperbolic_range_eV": 0.0, "absorption_of_a_small_sphere_in_water_um2_per_um3": {"400 to 700 nm": 22, "700 to 1350 nm": 3.3}, "mean_interband_ε2_from_800_to_2500_nm": 33}, "structure": {"cell": {"a": 3.815, "c": 7.152}, "sites": [["Mg", "1a", 0, 0, 0], ["Mg", "1d", 0.5, 0.5, 0.5], ["Ni", "1b", 0, 0, 0.5], ["Cu", "4i", 0, 0.5, 0.2549], ["Zn", "1c", 0.5, 0.5, 0]], "relaxed_in": "r²SCAN", "starting_structure": "a calculated one from the Open Quantum Materials Database"}, "ground_state": {"method": "r²SCAN", "program": "dft", "energy_above_hull_meV_per_atom": 115, "magnetic_order": "none"}, "notes_on_the_results": {"notes": ["With the transitions between bands, the lowest plasmon lies at 11.38 eV, where the mean ε₁ rises through zero and ε₂, with the free electrons' part, is 1.3.", "The mean ε₂ of the transitions between bands is already over 1 at 0.3 eV, the lowest energy that is looked at, so no onset is given. A clear window, in which it stays under 1 just above the plasmon, is looked for only where the plasmon lies under 5 eV.", "At 633 nm, depending on the polarisation, it reflects 77% across c and 74% along c, a contrast of 3 points.", "The absorption of a small sphere of it in water has no strong, clear peak between 0.5 and 5 eV, but rises to 96 μm² per μm³ by 5 eV. The sphere's plasmon needs ε₁ near −3.5 and a small ε₂.", "The remaining notes are on the crystal's structure and ground state.", "The crystal's relaxation moved far from the starting structure."]}, "run_times": {"this_property": ["r²SCAN single point with independent-particle optics (8 atoms, 576 k-points, 105 bands, k·p interpolation between the k-points): 46 s on 4 vCPUs (Intel Xeon)."]}}